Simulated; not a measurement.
{"series": "Loss of Cl from ZrClₙCp₄₋ₙ as a radical, in the gas", "what_changes": "the number of Cl ligands, n", "about": "These values are gathered from the members' own records, and the series may have further members that aren't given here. A pair of members is compared in the methods that have both. The methods disagree on it if two put it in opposite orders, each by more than any stated margin, and it's otherwise too close to tell if one is within that margin. Signs are counted likewise. A percentage is null where the mean size is within the margin. Agreement between methods doesn't show that they're right.", "quantities": [{"quantity": "the reaction's enthalpy at 298 K, in kJ/mol", "methods_and_checks": ["Single points, in Gaussian bases, on PBE0-D3(BJ) structures, with shared vibrational and spin–orbit terms. CCSD(T) is in a triple-zeta basis, with MP2's correction to quadruple zeta. A member may never have been made. The check that follows covers only the members that are marked as within it. On 30 measured transition metals' bond enthalpies (nearly all to F, Cl or methyl, and none of them to Zr or Hf), ωB97M-V is off by a mean of 18 kJ/mol (4.8%), and passes the marks that were set beforehand."], "members": [{"member": "ZrCp2Cl2", "ωB97M-V": 425.6, "PBE0-D3(BJ)": 420.7, "r²SCAN-D4": 426.3, "ωB97M(2)": 428.0, "CCSD(T)": 422.2}, {"member": "ZrCpCl3", "ωB97M-V": 457.5, "PBE0-D3(BJ)": 455.6, "r²SCAN-D4": 462.3, "ωB97M(2)": 459.0, "CCSD(T)": 453.9}, {"member": "ZrCl4", "ωB97M-V": 473.1, "PBE0-D3(BJ)": 473.3, "r²SCAN-D4": 481.3, "ωB97M(2)": 473.0, "CCSD(T)": 469.7}], "agreement": {"margin": 4.0, "all methods": {"on_each_member's_sign": {"agree": 3, "disagree": 0}, "on_each_pair's_order": {"agree": 3, "disagree": 0}}, "PBE0-D3(BJ) against ωB97M-V": {"on_each_member's_sign": {"agree": 3, "disagree": 0}, "on_each_pair's_order": {"agree": 3, "disagree": 0}, "mean_difference": -2.2, "mean_absolute_difference_as_percent_of_the_mean_size": 0.5, "mean_absolute_difference_in_changes_between_members_as_percent_of_their_mean_size": 10.7}, "r²SCAN-D4 against ωB97M-V": {"on_each_member's_sign": {"agree": 3, "disagree": 0}, "on_each_pair's_order": {"agree": 3, "disagree": 0}, "mean_difference": 4.57, "mean_absolute_difference_as_percent_of_the_mean_size": 1.0, "mean_absolute_difference_in_changes_between_members_as_percent_of_their_mean_size": 15.8}, "ωB97M(2) against ωB97M-V": {"on_each_member's_sign": {"agree": 3, "disagree": 0}, "on_each_pair's_order": {"agree": 3, "disagree": 0}, "mean_difference": 1.27, "mean_absolute_difference_as_percent_of_the_mean_size": 0.3, "mean_absolute_difference_in_changes_between_members_as_percent_of_their_mean_size": 5.3}, "CCSD(T) against ωB97M-V": {"on_each_member's_sign": {"agree": 3, "disagree": 0}, "on_each_pair's_order": {"agree": 3, "disagree": 0}, "mean_difference": -3.47, "mean_absolute_difference_as_percent_of_the_mean_size": 0.8, "mean_absolute_difference_in_changes_between_members_as_percent_of_their_mean_size": 0.4}}}, {"quantity": "the length of the bond that breaks, in Å", "methods_and_checks": ["Relaxed in PBE0-D3(BJ), in the DFT code. On 33 measured gas-phase bond lengths, PBE0-D3(BJ) is off by a mean of 0.009 Å (0.5%), and passes the marks that were set beforehand."], "members": [{"member": "ZrCp2Cl2", "PBE0-D3(BJ)": 2.417}, {"member": "ZrCpCl3", "PBE0-D3(BJ)": 2.355}, {"member": "ZrCl4", "PBE0-D3(BJ)": 2.316}]}]}